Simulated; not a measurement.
{"material": "Pm-3m MgAu(110) on Pmmn TaNi₃(100)", "family": "joints between two conductors", "design": {"substrate": "TaNi3", "film": "MgAu", "fit": 1}, "method": "One abrupt interface between two stoichiometric slabs in vacuum, at 0 K, with the film strained to the substrate. Indices are on the axes of each space group's standard setting. Each crystal was relaxed beforehand in r²SCAN+rVV10 in VASP. The learned potential PET-MAD ranked its faces and endings, and with D3 chose the arrangement, and but for magnetic metals and some other magnets set the film's thinning and inner displacements and each slab's far face, which DFT holds as they are. r²SCAN+rVV10 in our DFT code (PAW, 480 eV, dipole correction) relaxed up to 6 Å on each side of the interface, and the same atoms of each slab alone, for up to three pairs of endings. The values are those of the pair with the highest work of separation less the cost of its two cuts, which is the potential's less what the bare slabs gain in DFT.", "check_against_measurements": {"summary": "The works were compared with published values for 30 pairs. The 6 pairs of solid elements, whose values rest on estimated surface energies, were 0.27 J/m² off (root mean square), but the 24 of a metal on a carbide, nitride or boride, mostly measured as liquid drops and then raised by 28% (the median by which the solid metals' calculated surface energies exceed their liquids' measured surface tensions), were 1.3 J/m² too high on average, and their differences hardly beat predicting none (1.15 against 1.26 J/m²). The work functions of 41 faces, nearly all of elements, were 0.31 eV off, and 0.11 eV too low on average. Works between other compounds, and the distance, are unchecked. About a fifth of the library was added after this comparison: most of its magnets, ordered alloys and semimetals, every crystal of over 24 atoms, and those with Pr, Nd or a noble gas.", "properties": {"work of separation": {"bar": "missed, with an error in a change of 1.18 J/m², against a bar of 0.45 and 1.44 for predicting no change", "least_change_taken_as_resolved": "1.45 J/m²"}, "contact potential": {"bar": "missed, with an error in a change of 0.41 eV, against a bar of 0.30 and 0.82 for predicting no change", "least_change_taken_as_resolved": "0.45 eV"}}}, "warnings": ["Nothing tests how far the two crystals would react in time, or whether this interface could be grown. Other faces, endings or oxygen contents can give very different values."], "substrate": {"formula": "TaNi3", "space_group": "Pmmn", "lattice_lengths_A": [4.198, 5.043, 4.493], "face": "(100)", "cells_in_the_ending": 1, "outer_planes_before_relaxing": "TaNi₃, TaNi₃ at 2.1 Å", "on_the_relaxed_bare_face": "each element's outermost atom lies at a depth of 0.0 Å for Ni and 0.1 Å for Ta", "bare_work_function_eV": 4.99}, "film": {"formula": "MgAu", "space_group": "Pm-3m", "lattice_lengths_A": [3.253, 3.253, 3.253], "face": "(110)", "cells_in_the_ending": 1, "outer_planes_before_relaxing": "MgAu, MgAu at 2.3 Å", "on_the_relaxed_bare_face": "each element's outermost atom lies at a depth of 0.0 Å for Mg and 0.2 Å for Au", "note": "The lattice lengths are the unstrained crystal's, and the bare levels the strained film's.", "bare_work_function_eV": 4.13}, "fit": "3 cells of MgAu(110) on 2 of TaNi₃(100), with [1-10] along [001], in 45.3 Å² and 78 atoms; the film is strained by +3.3% and −2.4% in the plane and −1.0% along its normal", "values": {"work_of_separation_J_per_m2": 3.13, "shortest_distance_across_A": 2.55, "contact_potential_eV": -0.86}, "standard_errors": {}, "definitions": {"work_of_separation_J_per_m2": "The energy to part the interface into two relaxed slabs, with the film still strained.", "shortest_distance_across_A": "The shortest distance between an atom of the substrate and one of the film.", "contact_potential_eV": "The film's work function less the substrate's, on the bare faces that join."}, "search": ["the learned potential PET-MAD, with D3's dispersion, relaxed 32 placings, and has a work of separation of 3.44 J/m² for this one", "TaNi₃ ends, before relaxing and in one cell of its face, in TaNi₃, TaNi₃ at 2.1 Å", "MgAu ends, before relaxing and in one cell of its face, in MgAu, MgAu at 2.3 Å"], "other_endings": [], "bonding": "shortest distance across 2.55 Å (Mg–Ni, the film's atom first); contacts within 1.17 times their covalent radii and 0.7 Å of both atoms' shortest: Mg–Ni 17.7 per nm² at 2.55–3.05 Å, Au–Ni 13.2 per nm² at 2.65–2.90 Å, Au–Ta 6.6 per nm² at 2.72–2.97 Å, Mg–Ta 6.6 per nm² at 2.91–3.19 Å", "structure": {"cell_A": [[4.493, 0.0, 0.0], [0.0, 10.086, 0.0], [0.0, 0.0, 35.84]], "symbols": "Ta Ni Ni Ni Ta Ni Ni Ni Ta Ni Ni Ni Ta Ni Ni Ni Ta Ni Ni Ni Ta Ni Ni Ni Ta Ni Ni Ni Ta Ni Ni Ni Ta Ni Ni Ni Ta Ni Ni Ni Ta Ni Ni Ni Ta Ni Ni Ni Mg Au Mg Au Mg Au Mg Au Mg Au Mg Au Mg Au Mg Au Mg Au Mg Au Mg Au Mg Au Mg Au Mg Au Mg Au", "substrate_atoms": 48, "positions_from_the_learned_potential_A": [[3.81, 0.0, 7.05], [3.73, 2.52, 6.98], [1.52, 3.75, 6.99], [1.52, 1.3, 6.99], [0.67, 2.52, 9.04], [0.79, 0.0, 9.05], [2.96, 3.79, 9.06], [2.96, 1.26, 9.06], [3.81, 0.0, 11.15], [3.68, 2.52, 11.15], [1.53, 3.79, 11.14], [1.53, 1.26, 11.14], [0.68, 2.52, 13.22], [0.81, 10.08, 13.24], [2.96, 3.78, 13.23], [2.96, 1.26, 13.23], [3.83, 10.08, 15.36], [3.67, 2.52, 15.28], [1.54, 3.8, 15.31], [1.54, 1.25, 15.31], [0.65, 2.52, 17.3], [0.82, 0.02, 17.41], [2.95, 3.78, 17.38], [2.95, 1.27, 17.38], [3.81, 5.04, 7.05], [3.73, 7.57, 6.98], [1.52, 8.79, 6.99], [1.52, 6.34, 6.99], [0.67, 7.57, 9.04], [0.79, 5.04, 9.05], [2.96, 8.83, 9.06], [2.96, 6.3, 9.06], [3.81, 5.04, 11.15], [3.68, 7.56, 11.15], [1.53, 8.83, 11.14], [1.53, 6.3, 11.14], [0.68, 7.57, 13.25], [0.81, 5.05, 13.24], [2.96, 8.81, 13.25], [2.96, 6.31, 13.25], [3.83, 5.05, 15.36], [3.71, 7.57, 15.39], [1.56, 8.83, 15.34], [1.57, 6.3, 15.34], [0.83, 7.57, 17.37], [0.81, 5.03, 17.41], [3.06, 8.85, 17.51], [3.05, 6.28, 17.51], [3.86, 0.84, 28.86], [1.61, 2.52, 28.65], [1.62, 0.84, 26.5], [3.86, 2.52, 26.5], [3.87, 0.84, 24.24], [1.62, 2.52, 24.24], [1.68, 0.86, 21.97], [3.96, 2.52, 21.9], [3.96, 0.75, 19.64], [1.85, 2.52, 19.74], [3.86, 4.21, 28.86], [1.61, 5.89, 28.65], [1.62, 4.21, 26.5], [3.86, 5.89, 26.5], [3.87, 4.21, 24.24], [1.62, 5.89, 24.24], [1.68, 4.19, 21.97], [3.92, 5.84, 21.98], [3.96, 4.3, 19.64], [1.62, 5.98, 19.75], [3.86, 7.57, 28.86], [1.61, 9.25, 28.65], [1.62, 7.57, 26.5], [3.86, 9.25, 26.5], [3.87, 7.57, 24.24], [1.62, 9.25, 24.24], [1.65, 7.57, 22.02], [3.92, 9.3, 21.98], [3.8, 7.57, 19.82], [1.62, 9.16, 19.75]], "relaxed_positions_A": [[3.81, 0.0, 7.05], [3.73, 2.52, 6.98], [1.52, 3.75, 6.99], [1.52, 1.3, 6.99], [0.67, 2.52, 9.04], [0.79, 0.0, 9.05], [2.96, 3.79, 9.06], [2.96, 1.26, 9.06], [3.81, 0.0, 11.15], [3.68, 2.52, 11.15], [1.53, 3.79, 11.14], [1.53, 1.26, 11.14], [0.68, 2.52, 13.23], [0.81, 10.08, 13.24], [2.96, 3.79, 13.24], [2.96, 1.26, 13.24], [3.83, 10.08, 15.36], [3.67, 2.52, 15.3], [1.53, 3.79, 15.31], [1.53, 1.25, 15.31], [0.66, 2.52, 17.31], [0.83, 0.03, 17.42], [2.96, 3.78, 17.38], [2.96, 1.26, 17.38], [3.81, 5.04, 7.05], [3.73, 7.57, 6.98], [1.52, 8.79, 6.99], [1.52, 6.34, 6.99], [0.67, 7.57, 9.04], [0.79, 5.04, 9.05], [2.96, 8.83, 9.06], [2.96, 6.3, 9.06], [3.81, 5.04, 11.15], [3.68, 7.56, 11.15], [1.53, 8.83, 11.14], [1.53, 6.3, 11.14], [0.68, 7.56, 13.26], [0.81, 5.05, 13.24], [2.96, 8.82, 13.26], [2.96, 6.31, 13.26], [3.83, 5.05, 15.36], [3.71, 7.57, 15.41], [1.56, 8.83, 15.35], [1.56, 6.3, 15.35], [0.84, 7.57, 17.38], [0.83, 5.02, 17.42], [3.07, 8.85, 17.52], [3.07, 6.28, 17.52], [3.87, 0.84, 28.93], [1.62, 2.52, 28.72], [1.62, 0.84, 26.57], [3.87, 2.52, 26.58], [3.87, 0.84, 24.31], [1.63, 2.52, 24.31], [1.67, 0.85, 22.01], [3.94, 2.52, 21.92], [3.97, 0.74, 19.66], [1.86, 2.52, 19.74], [3.87, 4.21, 28.93], [1.62, 5.89, 28.72], [1.62, 4.21, 26.57], [3.87, 5.89, 26.58], [3.87, 4.2, 24.31], [1.63, 5.89, 24.31], [1.67, 4.2, 22.01], [3.9, 5.84, 22.03], [3.97, 4.31, 19.66], [1.64, 5.97, 19.75], [3.87, 7.57, 28.93], [1.62, 9.25, 28.72], [1.62, 7.57, 26.57], [3.87, 9.25, 26.58], [3.87, 7.57, 24.31], [1.63, 9.25, 24.31], [1.64, 7.57, 22.06], [3.9, 9.29, 22.03], [3.81, 7.57, 19.86], [1.64, 9.17, 19.75]], "largest_force_eV_per_A": 0.007}, "run_times": ["structure search with the learned potential PET-MAD and D3 (78 atoms): 115 s on 16 vCPUs (AMD EPYC).", "r²SCAN+rVV10 relaxation of a slab in our DFT code, 3 runs (30 to 78 atoms): 25 to 242 s each on 16 vCPUs (AMD EPYC, Intel Xeon).", "r²SCAN+rVV10 single point of a slab in our DFT code, 3 runs (30 to 78 atoms): 50 to 315 s each on 16 vCPUs (Intel Xeon)."]}